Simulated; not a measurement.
{"formula": "AgBiCuF6", "space_group": "C2/c", "property": "surface energy and band edges", "of": {"face": "(0 1 1)", "termination": "2 F, with 2 F at 0.39 Å and BiCu at 0.75 Å beneath it as cut"}, "method": {"name": "r²SCAN on a slab", "program": "dft"}, "notes": ["The cut breaks 5.0 Ag–F (2.37 to 2.52 Å), 2.5 Bi–F (2.19 Å) and 2.5 Cu–F (2.13 Å) bonds per nm², for the two new faces together.", "The slab is bare and stoichiometric. A learned potential (PET-OMat) chose its cut and starting positions, from which r²SCAN relaxed it, with its middle held.", "The values leave out spin–orbit coupling.", "The remaining notes are on the crystal's structure and ground state.", "r²SCAN can choose the wrong magnetic order, or give one to a crystal that really has none."], "caution": "Some of these results are doubtful; see the notes after them.", "structure": {"cell": {"a": 5.867, "b": 10.082, "c": 9.24, "beta": 90.65}, "sites": [["Ag", "4a", 0, 0, 0], ["Bi", "4e", 0, 0.333, 0.25], ["Cu", "4e", 0, 0.6687, 0.25], ["F", "8f", 0.1366, 0.4955, 0.6344], ["F", "8f", 0.1603, 0.181, 0.6299], ["F", "8f", 0.234, 0.1703, 0.1347]], "relaxed_in": "r²SCAN", "starting_structure": "a calculated one from the Alexandria database", "slab": {"atoms": 108, "thickness_A": 20.4, "surface_cell": {"a": 5.87, "b": 13.68, "gamma": 89.6}}}, "values": {"surface_energy_J_per_m2": null, "ionisation_energy_eV": null, "electron_affinity_eV": null}, "ground_state": {"method": "r²SCAN", "program": "dft", "energy_above_hull_meV_per_atom": 105, "magnetic_order": "antiferromagnetic"}, "notes_on_the_results": {"notes": ["More than 3.5 Å below the face, neighbouring atoms move 0.7 Å against each other as the slab relaxes, so it may no longer be a piece of this crystal. So its figures are unreliable, and none is given as a value.", "The remaining notes are on the crystal's structure and ground state.", "The crystal's relaxation began in space group P-31c with 18 atoms in the primitive cell, and didn't keep that symmetry.", "Without a U, the gap in r²SCAN of a compound with moments on an open d shell can be several times too narrow."], "on_the_method": {"known_error": "None applies, since it gives no value."}}, "run_times": {"this_property": ["The learned potential PET-OMat, first guess at the structure, which DFT may not use (18 atoms): 12 s on 4 vCPUs (AMD EPYC).", "The learned potential PET-OMat, screening and relaxations of candidate slabs, 4 runs: from 2.4 min (at most 96 atoms, 1 face) to 10 min (at most 96 atoms, 13 faces) on 16 vCPUs, summing to 21 min.", "r²SCAN relaxation in a fixed cell, 6 runs (spin-polarised, cell with vacuum): from 3.5 min (72 atoms, 6 k-points, 7 steps) to 22 min (108 atoms, 12 k-points, 13 steps) on 16 vCPUs, summing to 61 min.", "r²SCAN single point, 9 runs (spin-polarised): from 22 s (18 atoms, 150 k-points) to 9.6 min (108 atoms, 15 k-points, cell with vacuum) on 16 vCPUs, summing to 43 min.", "r²SCAN single point with band energies, 3 runs (108 atoms, 15 k-points, bands at 22 k-points, spin-polarised, cell with vacuum): 13 to 16 min each on 16 vCPUs (Intel Xeon), summing to 43 min.", "r²SCAN single point with band energies (18 atoms, 24 k-points, bands at 1 k-point, spin-polarised): 49 s on 4 vCPUs (Intel Xeon).", "HSE06 single point with band energies (18 atoms, 24 k-points, bands at 3 k-points, spin-polarised): 85 s on 16 vCPUs (Intel Xeon).", "Together these used 45 vCPU-hours.", "These runs were for 3 cuts of its faces together."]}}